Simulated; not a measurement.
{"formula": "WMoSe4", "space_group": "P-6m2", "property": "point defect", "of": {"defect": "Se on Mo's site"}, "method": {"name": "r²SCAN+rVV10 supercell at one k-point, searched from several starting structures in PBEsol, corrected for its size, and set against HSE06's band edges", "program": "VASP 6.6.1, with our DFT code for the band edges and the permittivity, and pydefect 0.10.1 for the correction", "known_error": "This sort of defect wasn't checked systematically, but donors' levels deeper than 0.1 eV were 0.4 eV from measured ones on average, and anion vacancies' 0.6 eV; formation energies were 0.5 eV off for Schottky and Frenkel pairs, nearly all in halides, and a like calculation of neutral oxygen vacancies was 0.8 eV off."}, "notes": ["Charges from +2 to −2 were calculated, in a supercell of 54 atoms whose images lie 9.9 Å apart. There, at one mean-value k-point, away from Γ, VASP relaxed 18 defect structures with PBEsol, and then, with r²SCAN+rVV10, the best at each charge that the defect held. A relaxation stops, often at its first step in the second functional, once it is predicted to gain under 4 meV more in the first or 8 meV in the second, and that gain is counted. One that runs out of steps may have up to 50 meV left. The size correction (after Kumagai and Oba) uses a static permittivity of 6.6 to 15.5 by axis."], "caution": "Some of these results are doubtful; see the notes after them.", "values": {"host_band_gap_eV": 1.42, "stable_charges": [0, -1, -2], "further_charges_may_be_stable": true, "transition_levels": [{"charges": "0/-1", "above_valence_band_eV": 0.63, "below_conduction_band_eV": 0.79}, {"charges": "-1/-2", "above_valence_band_eV": 1.29, "below_conduction_band_eV": 0.13}], "formation_energy_with_fermi_level_at_valence_band_top_eV": {"+1": 3.18, "0": 3.05, "-1": 3.68, "-2": 4.97}, "formation_energy_with_fermi_level_in_mid_gap_eV": 2.97, "growth_for_these_energies": {"favours_the_defect": "most", "chemical_potentials_from_elements_at_0_K_eV": {"Se": 0.0, "Mo": -2.26}, "in_equilibrium_with": ["elemental Se", "solid W₂MoSe₆ from our own calculations"]}, "opposite_growth": {"chemical_potentials_from_elements_at_0_K_eV": {"Se": -0.93, "Mo": -0.41}, "in_equilibrium_with": ["elemental W", "solid MoSe₂ from the Materials Project"], "adds_to_formation_energy_eV": 2.78}, "unpaired_electrons": {"0": 0, "-1": 1, "-2": 0}, "capture_of_a_carrier": {"charge_before": 0, "captures": "electron", "zero_phonon_line_eV": 0.79, "relaxation_energy_eV": 0.05, "mean_phonon_energy_meV": null, "huang_rhys_factor": null, "classical_barrier_to_nonradiative_capture_eV": null, "emission_peak_if_radiative_eV": 0.74, "emission_width_at_300_K_eV": 0.12}}, "structure": {"cell": {"a": 3.305, "c": 13.125}, "sites": [["W", "1a", 0, 0, 0], ["Mo", "1d", "1/3", "2/3", 0.5], ["Se", "2h", "1/3", "2/3", 0.1267], ["Se", "2i", "2/3", "1/3", 0.3737]], "relaxed_in": "r²SCAN+rVV10", "starting_structure": "a calculated one from the Open Quantum Materials Database"}, "ground_state": {"method": "r²SCAN+rVV10", "program": "our DFT code", "energy_above_hull_meV_per_atom": 3, "magnetic_order": "none"}, "notes_on_the_results": {"notes": ["Aligned by the mean electrostatic potential, HSE06's valence-band top lies 0.20 eV below r²SCAN+rVV10's, and its conduction-band bottom 0.19 eV above r²SCAN+rVV10's, whose gap is 1.03 eV with the supercell's settings. These values leave out spin–orbit coupling, which narrows the ground state's gap by 0.07 eV. Unless it is said below, a deep level stays put while those edges move, so its depth changes by that edge's shift.", "No positive state was found to be stable in the gap (though the crossing (+1/0) lies only 0.13 eV inside the valence band).", "At a charge of 0, it has 4 Se at 2.52 Å and 2 Mo at 2.74 Å, where Mo had 6 Se at 2.53 Å (of which 2 Se are now 3.14 to 3.17 Å away), and lies 0.7 Å off the site. At a charge of −1, with one unpaired electron and 73% of the atoms' spin on two Mo, it has 4 Se at 2.52 Å and 2 Mo at 2.75 Å, where Mo had 6 Se at 2.53 Å (of which 2 Se are now 3.17 Å away), and lies 0.7 Å off the site. At a charge of −2, it has 4 Se at 2.53 Å and 2 Mo at 2.76 Å, where Mo had 6 Se at 2.53 Å (of which 2 Se are now 3.18 Å away), and lies 0.7 Å off the site.", "These energies put the crystal 3 meV per atom above its competing phases of other formulas, which is within the functional's error, so it is taken as level with them, which narrows the chemical potentials' range or fixes them.", "At a charge of 0 the defect can capture an electron from the conduction-band bottom, which frees 0.79 eV. The atoms then move, by 1.1 amu^½ Å in mass-weighted distance, and give 0.05 eV to phonons, so the emission peaks at 0.74 eV. They relax too little within the cell for the phonons' energy to be told from noise, but by a classical estimate the band is 0.12 eV wide at half its height at 300 K. As it came, that energy is 25 meV, for a Huang–Rhys factor of 1.9, which is only for information. The two states' parabolas cross 2.9 eV up, which is the classical barrier to capture without light. Any error in HSE06's gap passes into these energies. With so little relaxation the barrier can't be told from noise either. In our tests in GaN, this method's emission peaks were 0.15 to 0.9 eV too low.", "That near the conduction-band bottom, and at so high a charge, (−1/−2) may not lie in the gap at all, given the error of the correction for the cell's size.", "The charge +1 would be stable if its energy weren't taken to move with the valence-band top from r²SCAN to HSE06. In our runs HSE06 gave about two thirds of such defects a positive charge, so any level near that band may be wrong, and +1 may be stable.", "At a charge of +1, where it isn't stable, the last carriers may be the band's own, which only so small a cell holds near the defect. The level (−1/−2) lies inside r²SCAN's own conduction band, and would leave the gap if it moved with that edge to HSE06's. Only the nearest neighbours are listed, so longer bonds may be left out.", "The remaining notes are on the crystal's structure and ground state.", "The crystal's relaxation began in space group Amm2 with 6 atoms in the primitive cell, and ended within 0.03 Å of the higher symmetry of space group P-6m2.", "At its size, the gap in r²SCAN+rVV10 is typically 20 to 40% too narrow, by our tests, and can be under half the real one."]}, "run_times": {"this_property": ["Our DFT code, r²SCAN single point, 2 runs (6 atoms): 6 s (96 k-points) and 13 s (363 k-points) on 4 vCPUs (AMD EPYC).", "Our DFT code, r²SCAN single point with band energies, 4 runs (6 atoms): from 12 s (96 k-points, bands at 131 k-points) to 16 s (96 k-points, bands at 56 k-points) on 4 vCPUs (AMD EPYC), summing to 55 s.", "Our DFT code, HSE06 single point with band energies (6 atoms, 128 k-points, bands at 4 k-points): 72 s on 16 vCPUs (AMD EPYC).", "Our DFT code, r²SCAN DFPT Γ-point phonons, permittivity and Born charges with their ground state (6 atoms, 200 k-points, further k-points of its own for the field's response): 44 s on 16 vCPUs (AMD EPYC).", "pydefect, finite-size charge corrections, 18 runs: 2 to 3 s each on 4 vCPUs (Intel Xeon), summing to 39 s.", "Its runs, timed or not, include those on the perfect crystal, and any on an element, but not those behind its hull of competing phases."]}}